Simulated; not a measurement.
{"property": "binding energies and charge levels of a defect pair", "host": "monoclinic ZrO₂", "formula": "ZrO2", "space_group": "P2_1/c", "defect": "La on a site of Zr next to an interstitial F", "symbol": "La_Zr–F_i", "method": "The defects' values and the gaps are calculated by DFT, and not measured. The main ones are the hybrid HSE06's, with PBE0's and r²SCAN's beside them where those were obtained. The program is the DFT code, a plane-wave PAW code, at 420 eV, with one mean-value k-point in each supercell. In every functional the cell is held at r²SCAN's lattice, and the host's sites and the distances between them are r²SCAN's. At each charge r²SCAN relaxed many starts in the small cell (sites, bonds made or broken, spins and random moves), and the best of those in the main cell. HSE06 then relaxed the best few at the charges that might be stable, with further starts where a carrier might settle on one atom. PBE0, whose gap is wider, relaxed HSE06's lowest states again. Charged cells have Kumagai and Oba's correction (Phys. Rev. B 89, 195205), by our own code, with the static permittivity. Band edges are the perfect crystal's in the same functional, a hybrid's from a coarse mesh plus r²SCAN's change to a fine one, and they aren't shifted to the measured gap. As a check of the size, r²SCAN's lowest structures were relaxed again in the large cell. There is no spin–orbit coupling, dispersion term or vibrational energy. Each run's spin is collinear and fixed. Open shells with no net spin were tried only on dangling bonds in a covalent crystal, or where some moments had turned over by themselves. Holes on separate anions were mostly tried only with parallel spins, so their net spin is undecided.", "known_error": "Against 60 measured levels of pairs, most of them in Si and none a deep one in an oxide, this method's HSE06 missed by 0.09 eV on average and by at most 0.42, so close levels or spins may be in the wrong order, and 14 of the 60 came out metastable or at or beyond a band's edge. Against 18 measured binding energies HSE06 missed by 0.21 eV on average and by at most 0.74, nearly always binding too strongly. Other functionals' values weren't checked against measurements. Levels in wide-gap oxides and nitrides are probably less sure, since they move with the share of exact exchange. The large cell moved about 95% of r²SCAN's levels and bindings by 0.09 eV or less, though it tends to move a layered host's further. Searching 61 defects again, with three times the random moves, found a lower state in HSE06 for 5 of them, by 0.2 to 0.5 eV, and at 7 of 183 stable charges.", "definitions": "The two parts are nearest neighbours of their kinds of site, and an interstitial lies beside its partner or on an atom beside it. A binding energy is the separate parts' energy less the pair's, so it's positive where they attract. At a fixed charge the parts share it in the cheapest way that their counted states allow, which may leave a hole (h⁺) or an electron (e⁻) to the crystal. At a given Fermi level each has its own stable charge, and electrons come and go at that level. A neutral defect is the lowest of its neutral state and its charged ones with their carriers given to the crystal, at the band's edge or self-trapped. Each charge has the lowest sites, shape and spin that were found for it, so a level may join states on unlike sites. Levels are thermodynamic. Stable charges, structures and unlabelled values are HSE06's. A level at or just beyond an edge is of a localised state, and may lie inside the real gap, above all where HSE06's is too narrow. Another functional's values are for the same charges, from its own valence band, and may lie outside its own gap. They're left out where no such state was obtained in it, or its lowest isn't counted. A state isn't counted if a carrier has over 30% of its weight spread on the far half of the atoms, so shallow, hydrogen-like levels are missing, and such a donor or acceptor shows as charged across the gap. Nor is one in which the host breaks down at an extreme charge, by joining its anions with more holes than the parts bring or by further atoms leaving their sites, though most that have a milder charge's shape do count, as do most pairs with v_O at +2. Such states weren't searched in full. A state's energy is its cell's less the perfect cell's, with its electrons exchanged at the valence band's top and no reservoir for its atoms. Its nearest atoms are in Å from its middle. An atom's moment is the spin in its share of the cell, which can be a neighbour's dangling bond's. A small v is a vacancy.", "notes_with_values_in_HSE06_unless_they_name_another_method": ["Some of these results are doubtful; see the notes after them."], "band_gap_eV": {"HSE06": 5.21, "PBE0": 5.97, "r2SCAN": 4.16}, "binding_energies": {"at_fixed_charge": [{"reaction": "La_Zr(0) + F_i(+1) → La_Zr–F_i(+1)", "doubt": "Undecided, since in HSE06 it would move by -0.8 eV with the rearranged states that aren't counted.", "binding_eV": {"HSE06": 2.39, "r2SCAN": 2.0}}, {"reaction": "La_Zr(0) + F_i(0) → La_Zr–F_i(0)", "binding_eV": {"HSE06": 2.43, "PBE0": 2.43, "r2SCAN": 2.03, "r2SCAN_in_the_large_cell": 2.03}}, {"reaction": "La_Zr(-1) + F_i(-1) → La_Zr–F_i(-2)", "binding_eV": {"HSE06": 0.49, "PBE0": 0.5, "r2SCAN": 0.51, "r2SCAN_in_the_large_cell": 0.53}}], "by_fermi_level_in_HSE06": [{"fermi_level": "the host's own trapped hole's", "reaction": "La_Zr(+2) + F_i(+1) + 2 e⁻ → La_Zr–F_i(+1)", "doubt": "Undecided, since in HSE06 it would move by -1.2 eV with the rearranged states that aren't counted.", "binding_eV": {"HSE06": 2.1}}, {"fermi_level": "mid-gap", "reaction": "La_Zr(-1) + F_i(-1) → La_Zr–F_i(-2)", "binding_eV": {"HSE06": 0.49}}, {"fermi_level": "the conduction band's bottom", "reaction": "La_Zr(-1) + F_i(-1) → La_Zr–F_i(-2)", "binding_eV": {"HSE06": 0.49}}], "between_neutral_defects_in_HSE06": {"binding_eV": {"HSE06": 2.43}, "with_their_carriers_in_the_crystal": []}}, "stable_charges_in_HSE06": [1, 0, -2], "charge_transition_levels": [{"transition": "(+1/0)", "above_valence_band_eV": {"HSE06": 0.48, "r2SCAN": -0.08}, "below_conduction_band_in_HSE06_eV": 4.73}, {"transition": "(0/-2)", "above_valence_band_eV": {"HSE06": 1.98, "PBE0": 2.37, "r2SCAN": 1.16, "r2SCAN_in_the_large_cell": 1.17}, "below_conduction_band_in_HSE06_eV": 3.22}], "levels_of_metastable_charges_between": [{"transition": "(0/-1)", "above_valence_band_eV": {"HSE06": 2.44, "r2SCAN": 1.46}, "below_conduction_band_in_HSE06_eV": 2.77}, {"transition": "(-1/-2)", "above_valence_band_eV": {"HSE06": 1.53, "r2SCAN": 0.86}, "below_conduction_band_in_HSE06_eV": 3.68}], "parts_alone": {"La_Zr": {"stable_charges_in_HSE06": [2, 1, 0, -1], "charge_transition_levels": [{"transition": "(+2/+1)", "above_valence_band_eV": {"HSE06": 0.28, "PBE0": 0.66}, "below_conduction_band_in_HSE06_eV": 4.93}, {"transition": "(+1/0)", "above_valence_band_eV": {"HSE06": 0.36, "PBE0": 0.74, "r2SCAN": -0.12, "r2SCAN_in_the_large_cell": -0.11}, "below_conduction_band_in_HSE06_eV": 4.85}, {"transition": "(0/-1)", "above_valence_band_eV": {"HSE06": 0.73, "PBE0": 1.11, "r2SCAN": 0.16, "r2SCAN_in_the_large_cell": 0.18}, "below_conduction_band_in_HSE06_eV": 4.47}]}, "F_i": {"stable_charges_in_HSE06": [1, 0, -1], "charge_transition_levels": [{"transition": "(+1/0)", "above_valence_band_eV": {"HSE06": 0.52, "PBE0": 0.9, "r2SCAN": -0.06, "r2SCAN_in_the_large_cell": -0.05}, "below_conduction_band_in_HSE06_eV": 4.69}, {"transition": "(0/-1)", "above_valence_band_eV": {"HSE06": 1.3, "PBE0": 1.68, "r2SCAN": 0.65, "r2SCAN_in_the_large_cell": 0.66}, "below_conduction_band_in_HSE06_eV": 3.91}]}}, "states": [{"method": "HSE06", "charge": 1, "stable_for_fermi_levels_eV": [0.0, 0.48], "net_spin_μB": 1, "structure": "One O lies between the sites, with 1 O at 1.44 Å, 2 Zr at 2.20 to 2.23 Å and 1 La at 2.58 Å. One F lies 0.97 Å from a 3-fold site of O, with 2 Zr at 2.21 to 2.23 Å, 5 O at 2.29 to 2.79 Å and 1 La at 2.47 Å. One La lies on a 7-fold site of Zr, with 7 O at 2.27 to 2.58 Å and 1 F at 2.47 Å. Its largest moments, in μB, are 0.75 on O.", "energy_eV": {"HSE06": -2872.489}, "of_which_Kumagai_Oba_correction_eV": 0.192, "nearest_atoms": ["O 0.80 -0.04 -1.26", "F 0.36 -0.81 1.13", "La -1.17 0.85 0.13", "O 0.94 -1.07 -2.27", "Zr 1.76 -1.76 -0.28", "Zr 2.14 0.63 -2.91", "Zr 1.37 0.65 2.49", "O 0.01 2.63 -0.64", "O -0.14 -0.75 3.36", "O -2.05 -0.69 -1.37", "O -0.33 1.69 2.18", "O -2.87 2.14 1.25", "O -2.43 2.07 -1.57", "O 2.79 -0.55 1.35", "O -2.50 -0.72 1.46", "O 3.29 -0.56 -1.27", "O -0.05 -2.74 -0.62", "O 0.41 1.69 -3.25", "O 2.83 2.05 -1.48", "O -0.46 -3.50 2.05"]}, {"method": "HSE06", "charge": 0, "stable_for_fermi_levels_eV": [0.48, 1.98], "net_spin_μB": 0, "structure": "One O lies between the sites, with 1 O at 1.44 Å, 2 Zr at 2.19 to 2.22 Å and 1 La at 2.63 Å. One F lies 0.80 Å from a 3-fold site of O, with 2 Zr at 2.14 to 2.22 Å, 4 O at 2.37 to 2.61 Å and 1 La at 2.39 Å. One La lies on a 7-fold site of Zr, with 7 O at 2.25 to 2.63 Å and 1 F at 2.39 Å.", "energy_eV": {"HSE06": -2872.012}, "of_which_Kumagai_Oba_correction_eV": 0, "nearest_atoms": ["O 0.80 -0.09 -1.26", "F 0.37 -0.76 1.05", "La -1.18 0.85 0.21", "O 0.98 -1.14 -2.23", "Zr 1.77 -1.79 -0.21", "Zr 2.15 0.60 -2.84", "Zr 1.30 0.51 2.62", "O 0.02 2.60 -0.56", "O -2.04 -0.72 -1.28", "O -0.01 -0.91 3.38", "O -0.36 1.63 2.29", "O -2.88 2.12 1.33", "O -2.42 2.05 -1.50", "O 2.78 -0.60 1.46", "O -2.48 -0.74 1.56", "O 3.29 -0.59 -1.17", "O -0.04 -2.78 -0.55", "O 0.42 1.68 -3.18", "O 2.83 2.01 -1.39", "Zr -0.96 -2.20 -2.42"], "next_state_found": {"method": "HSE06", "higher_by_eV": {"HSE06": 0.1}, "net_spin_μB": 0, "structure": "One F lies 0.81 Å from a 3-fold site of O, with 2 Zr at 2.21 to 2.25 Å, 7 O at 2.33 to 2.78 Å and 1 La at 2.34 Å. One La lies on a 7-fold site of Zr, with 7 O at 2.30 to 2.77 Å and 1 F at 2.34 Å. One O lies between the sites, with 1 O at 1.44 Å, 2 Zr at 2.11 to 2.76 Å and 1 La at 2.77 Å."}}, {"method": "HSE06", "charge": -1, "stable_for_fermi_levels_eV": null, "net_spin_μB": 1, "structure": "One O lies between the sites, with 3 O at 2.04 to 2.64 Å, 2 Zr at 2.14 Å, 1 F at 2.42 Å and 1 La at 2.47 Å. One F lies 0.97 Å from a 3-fold site of O, with 2 Zr at 2.14 to 2.27 Å, 4 O at 2.33 to 2.56 Å and 1 La at 2.44 Å. One La lies on a 7-fold site of Zr, with 7 O at 2.27 to 2.48 Å and 1 F at 2.44 Å. Its largest moments, in μB, are 0.57 on O and 0.43 on O.", "energy_eV": {"HSE06": -2869.57}, "of_which_Kumagai_Oba_correction_eV": -0.051}, {"method": "HSE06", "charge": -2, "stable_for_fermi_levels_eV": [1.98, 5.21], "net_spin_μB": 0, "structure": "One F lies between the sites, with 3 Zr at 2.23 to 2.84 Å, 7 O at 2.36 to 2.77 Å and 1 La at 2.49 Å. One La lies on a 7-fold site of Zr, with 7 O at 2.29 to 2.49 Å and 1 F at 2.49 Å. Those two atoms are 2.49 Å apart.", "energy_eV": {"HSE06": -2868.043}, "of_which_Kumagai_Oba_correction_eV": 0.057, "nearest_atoms": ["F 1.16 -0.15 -0.43", "La -1.16 0.15 0.43", "Zr 1.99 -0.19 -2.50", "Zr 1.56 -2.32 0.04", "O -0.17 2.10 -0.25", "O -2.08 -1.39 -1.07", "O -0.43 0.98 2.51", "O 0.91 -1.89 -2.01", "O 0.27 -1.50 1.33", "O 2.80 1.38 -1.21", "O 3.26 -1.27 -0.95", "O -2.94 1.44 1.55", "O -2.57 -1.41 1.77", "O -2.51 1.37 -1.28", "O 2.28 1.41 1.46", "O 0.28 0.91 -2.83", "Zr 3.82 0.27 0.46", "O 2.79 -1.25 1.71"], "next_state_found": {"method": "HSE06", "higher_by_eV": {"HSE06": 0.18}, "net_spin_μB": 0, "structure": "One F lies between the sites, with 3 Zr at 2.24 to 2.83 Å, 7 O at 2.34 to 2.85 Å and 1 La at 2.58 Å. One La lies on a 7-fold site of Zr, with 7 O at 2.30 to 2.49 Å and 1 F at 2.58 Å. Those two atoms are 2.58 Å apart. Of the host's other atoms, these have drawn together: Zr–O from 3.61 to 2.88 Å."}}], "search": {"charges_tried": [-4, -3, -2, -1, 0, 1], "r2SCAN_relaxations_in_the_small_cell": 357, "r2SCAN_relaxations_in_the_main_cell": 30, "HSE06_relaxations": 19}, "host_crystal": {"lattice": "relaxed in r²SCAN", "primitive_cell_Å": ["5.1540 0.0000 -0.0098", "0.0000 5.2256 0.0000", "-0.8618 0.0000 5.2606"], "atoms_Å": ["Zr 0.9036 0.2201 1.5249", "Zr 3.3885 5.0055 3.7259", "Zr 3.8195 2.8328 1.0956", "Zr 0.4727 2.3927 4.1552", "O -0.1904 3.8812 2.7459", "O 4.4826 1.3444 2.5049", "O 4.0516 1.2684 5.1352", "O 0.2405 3.9572 0.1156", "O 1.6574 0.8734 3.4432", "O 2.6348 4.3522 1.8076", "O 2.2039 3.4861 4.4379", "O 2.0883 1.7394 0.8129"], "static_permittivity_in_r2SCAN_xx_yy_zz": [22.5, 21.0, 16.8], "supercells": {"small": {"atoms": 72, "nearest_image_Å": 9.6}, "main": {"atoms": 144, "nearest_image_Å": 12.5, "matrix": [[-1, -2, -1], [1, -2, 1], [-2, 1, 1]], "k_point": [0.23, -0.23, 0.208]}, "large": {"atoms": 288, "nearest_image_Å": 16}}}, "notes_on_the_results": {"notes_with_values_in_HSE06_unless_they_name_another_method": ["La_Zr–F_i(+1) is metastable: in r²SCAN the same atoms are 0.17 eV lower as another defect, which isn't counted and wasn't itself searched. There: One F lies 0.62 Å from a 3-fold site of O, with 2 Zr at 2.18 to 2.24 Å, 1 La at 2.32 Å and 5 O at 2.34 to 2.78 Å. One La lies on a 7-fold site of Zr, with 7 O at 2.28 to 3.12 Å and 1 F at 2.32 Å. One O lies between the sites, with 1 O at 1.39 Å and 3 Zr at 2.29 to 2.86 Å. Its largest moments, in μB, are 0.42 on O, 0.21 on O and 0.20 on O.", "La_Zr–F_i(+1) has more of the host's atoms off their sites than at -2, so its further carriers may be held by the rearranged host as much as by the defect.", "La_Zr–F_i(+1) wasn't searched in full, and its shape wasn't carried to further charges.", "La_Zr–F_i(0) has more of the host's atoms off their sites than at -2, so its further carriers may be held by the rearranged host as much as by the defect.", "The search of La_Zr–F_i(+1) was cut short, or few of its relaxations ended as this defect, so a lower state may be missing.", "La_Zr(+1) has a state in which atoms of the host have joined or left their sites to take the further holes, which isn't counted. It would lie under the less positive charges for a Fermi level below 1.02 eV. The state that is given lies 0.96 eV above it.", "La_Zr(+2) has a state in which atoms of the host have joined or left their sites to take the further holes, which isn't counted. It would lie under the less positive charges for a Fermi level below 0.73 eV. The state that is given lies 0.82 eV above it.", "F_i(+1) is metastable: in r²SCAN the same atoms are 1.61 eV lower as another defect, which isn't counted and wasn't itself searched. There: One F lies on a 3-fold site of O, with 3 Zr at 2.17 to 2.27 Å and 5 O at 2.39 to 2.73 Å. One O lies 0.77 Å from a 3-fold site of O, with 1 O at 1.47 Å and 3 Zr at 2.17 to 2.36 Å. Those two atoms are 2.39 Å apart.", "F_i(+1) is metastable: in HSE06 the same atoms are 0.39 eV lower as another defect, which isn't counted and wasn't itself searched. There: One O lies between the sites, with 3 O at 2.06 to 2.31 Å, 3 Zr at 2.28 to 2.73 Å and 1 F at 2.39 Å. One F lies on a 3-fold site of O, with 3 Zr at 2.18 to 2.28 Å and 5 O at 2.39 to 2.70 Å. Those two atoms are 2.39 Å apart. Its largest moments, in μB, are 1.18 on O, 0.43 on O, 0.29 on O and 0.10 on O.", "F_i(0) has more of the host's atoms off their sites than at -1, so its further carriers may be held by the rearranged host as much as by the defect.", "In r²SCAN, at some Fermi levels, the atoms of F_i are lower as another defect of charge +1, which isn't counted. There: One F lies on a 3-fold site of O, with 3 Zr at 2.17 to 2.27 Å and 5 O at 2.39 to 2.73 Å. One O lies 0.77 Å from a 3-fold site of O, with 1 O at 1.47 Å and 3 Zr at 2.17 to 2.36 Å. Those two atoms are 2.39 Å apart.", "In HSE06 the host traps a hole by itself, 0.17 eV from the band's edge, so a further one that a defect holds no more than 0.05 eV deeper isn't counted."]}, "run_times": ["search of many r²SCAN relaxations, four at a time, in the small cell, 9 runs (72 to 73 atoms): 592 to 2,037 s each on 16 vCPUs (AMD EPYC).", "r²SCAN relaxation, in the main cell, 31 runs: 39 to 246 s each on 8 vCPUs (AMD EPYC).", "HSE06 band edges, in the primitive cell (12 atoms): 15 s on 32 vCPUs (AMD EPYC).", "r²SCAN band edges, in the primitive cell, 2 runs (12 atoms): 4 to 33 s each on 32 vCPUs (AMD EPYC).", "HSE06 relaxation, in the main cell, 20 runs: 6 to 24 s each on one H100.", "r²SCAN relaxation, in the large cell, 3 runs: 4 to 6 s each on one H100.", "PBE0 relaxation, in the main cell, 3 runs: 5 to 7 s each on one H100.", "PBE0 band edges, in the primitive cell (12 atoms): 13 s on 32 vCPUs (AMD EPYC)."]}